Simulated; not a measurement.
{"formula": "Ba2Pt4InSn3", "space_group": "P-4m2", "property": "Mössbauer parameters", "of": {"nucleus": "119Sn"}, "method": {"name": "r²SCAN", "program": "dft", "known_error": "In our tests its isomer shifts missed 27 measured ones by 0.12 mm/s on average, and its splittings were typically a quarter off, and too large for tin(II)."}, "notes": ["The parameters are for atoms at rest. Velocities are for the γ ray of 23.87 keV. The splitting has the sign of eQVzz, for the excited level's tabulated quadrupole moment Q of −132 mb (Stone, IAEA, INDC(NDS)-0833, 2021). A site's number counts its element's sites in the structure's order.", "The isomer shift is against CaSnO₃ or SnO₂, from the density at the nucleus by a straight line that is fitted to the measured shifts of 27 sites. How well it ranks similar crystals hasn't been tested.", "Spin–orbit coupling is left out, which can move the gradients at and beside Pt, In and Sn. In our tests it moved some heavy elements' by next to nothing, and Bi's in Bi₂Se₃ by over half."], "structure": {"cell": {"a": 4.767, "c": 10.688}, "sites": [["Ba", "2g", 0, 0.5, 0.2451], ["Pt", "1a", 0, 0, 0], ["Pt", "1b", 0.5, 0.5, 0], ["Pt", "2g", 0, 0.5, 0.6277], ["In", "1c", 0.5, 0.5, 0.5], ["Sn", "1d", 0, 0, 0.5], ["Sn", "2g", 0, 0.5, 0.8802]], "relaxed_in": "r²SCAN", "starting_structure": "a calculated one from the Alexandria database"}, "values": {"sites": {"Sn1": {"isomer_shift_mm_per_s": 1.82, "quadrupole_splitting_mm_per_s": 0.53, "Vzz_1e21_V_per_m2": -6.37, "asymmetry": 0, "Vzz_axis": "along c"}, "Sn2": {"isomer_shift_mm_per_s": 1.77, "quadrupole_splitting_mm_per_s": 0.27, "Vzz_1e21_V_per_m2": -3.28, "asymmetry": 0.06, "Vzz_axis": "along c (towards a neighbouring Pt)"}}, "mean_isomer_shift_mm_per_s": 1.79}, "ground_state": {"method": "r²SCAN", "program": "dft", "energy_above_hull_meV_per_atom": 8, "magnetic_order": "none"}, "notes_on_the_results": {"notes": ["By Löwdin's projections, Sn1's valence shell holds 1.37 s and 2.66 p electrons, of which the p orbital along the axis of Vzz holds 0.95 electrons, and the two across it 0.85 each on average; Sn2's valence shell holds 1.41 s and 2.69 p electrons, of which the p orbital along the axis of Vzz holds 0.92 electrons, and the two across it 0.88 each on average. These counts move charge from anions to cations, so they compare only between sites with like neighbours, and to about 0.03 electron. In our tests an imbalance of under 0.2 electron followed the gradient poorly. In a few test crystals an s electron was worth about +3.6 mm/s of shift, and a p electron −0.4."]}, "run_times": {"this_property": ["r²SCAN single point with electric field gradients, 2 runs (10 atoms): 18 s (768 k-points) and 29 s (1,620 k-points) on 16 vCPUs (AMD EPYC).", "r²SCAN single point (10 atoms, 384 k-points): 49 s on 4 vCPUs (AMD EPYC).", "Together these used 16 vCPU-minutes."]}}